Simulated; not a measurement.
{"formula": "Ca3Zr3WN8", "space_group": "R-3m", "property": "Bader charges", "method": {"name": "r²SCAN, with Bader's analysis of the density", "program": "our DFT code", "known_error": "In our tests on over 100 crystals, our DFT code's and VASP's mean charges of an element differed by 0.01 e in the median, and by about 0.3 e at most, in perchlorates, where our DFT code's match a calculation with all the electrons."}, "notes": ["Sites are numbered by element in the order of the structure's list, and are given only where an element's atoms differ by 0.05 e or more.", "A Bader charge is not an oxidation state: in a salt it's usually smaller, and in an alloy it also counts how the atoms share the space.", "Our own script averages the atoms' charges, and gives any maximum of the density on a bond between two like atoms of a non-metal or metalloid to those atoms.", "The values leave out spin–orbit coupling."], "values": {"mean_charges_e": {"Ca": 1.47, "Zr": 2.34, "W": 2.57, "N": -1.75}, "charges_of_unlike_sites_e": {"N1": -1.86, "N2": -1.71}, "mean_basin_volumes_Å3": {"Ca": 11.9, "Zr": 10.9, "W": 9.8, "N": 15.6}}, "structure": {"cell": {"a": 6.464, "c": 16.846}, "sites": [["Ca", "9d", 0.5, 0, 0.5], ["Zr", "9e", 0.5, 0, 0], ["W", "3a", 0, 0, 0], ["N", "6c", 0, 0, 0.2621], ["N", "18h", 0.1543, 0.8457, 0.0664]], "relaxed_in": "r²SCAN", "starting_structure": "a calculated one from the Alexandria database"}, "ground_state": {"method": "r²SCAN", "program": "our DFT code", "energy_above_hull_meV_per_atom": 50, "magnetic_order": "none"}, "notes_on_the_results": {"notes": ["The remaining notes are on the crystal's structure and ground state.", "At its size, the gap in r²SCAN is typically 20 to 40% too narrow, by our tests, and can be under half the real one."]}, "run_times": {"this_property": ["Our DFT code, r²SCAN single point with Bader charges (15 atoms, 6×6×6 k-mesh): 26 s on 4 vCPUs (AMD EPYC)."]}}